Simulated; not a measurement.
{"formula": "YbS", "space_group": "Fm-3m", "property": "relaxed structure and ground state", "method": {"name": "optB88-vdW", "program": "VASP 6.6.1", "in_general": "The crystal is relaxed with density functional theory in VASP, a plane-wave PAW code, using optB88-vdW, a nonlocal van der Waals functional, with spin. DFT starts from a learned potential's guess (PET-MAD or PET-OMat) where that lies near the starting structure, and from the starting structure too where the guess goes far. A few collinear magnetic orders are tried wherever a moment survives, and the relaxation keeps the starting symmetry unless such an order lowers it. All this is at 0 K, for perfectly ordered crystals, without zero-point energy, spin–orbit coupling or a Hubbard U. VASP gives the energies, forces and stresses, and our own optimiser moves the atoms and the cell, with the stress corrected for the finite cutoff."}, "caution": "Some of these results are doubtful; see the notes after them.", "values": {"volume_Å3_per_atom": 21.54, "density_g_per_cm3": 7.91, "formation_energy_eV_per_atom": -2.287, "band_gap_eV": 0.0, "magnetic_order": "none"}, "structure": {"cell": {"a": 5.565}, "sites": [["Yb", "4a", 0, 0, 0], ["S", "4b", 0.5, 0.5, 0.5]], "relaxed_in": "optB88-vdW", "starting_structure": "a measured one from the Crystallography Open Database", "before_relaxation": {"space_group": "Fm-3m", "cell": {"a": 5.677}, "sites": [["Yb", "4a", 0, 0, 0], ["S", "4b", 0.5, 0.5, 0.5]]}}, "measured": ["Measured at an unlisted temperature: a = 5.677 Å (Valence Instab. Relat. Narrow-Band Phenom., Proc. Int. Conf., page 61, 1977; COD 1538573). The relaxed volume is 5.8% smaller."], "notes_on_the_results": {"notes": ["Relaxed YbS: space group Fm-3m, 2 atoms in the primitive cell, 21.54 Å³ per atom, 7.91 g/cm³", "Neighbours: Yb has 6 S at 2.78 Å [YbS₆ octahedron]. S has 6 Yb at 2.78 Å. The shortest Yb–Yb distance is 3.93 Å.", "Formation energy: −2.287 eV per atom, from fcc Yb (space group Fm-3m) and orthorhombic S₈ (space group Fddd).", "Magnetism: no moments. No lower state came from starting with parallel spins.", "Band gap (optB88-vdW): none, as the valence and conduction bands overlap, by at least 0.14 eV. The density of states at the Fermi level, averaged over about 0.1 eV, is 0.53 per eV per atom. But optB88-vdW puts ytterbium's filled 4f states too high, which often closes a gap. The electrons here nearly fill whole bands, so the real crystal may well be a semiconductor."], "on_the_method": {"caveats": ["The density of states at the Fermi level, averaged over about 0.1 eV, is 0.53 per eV per atom. But optB88-vdW puts ytterbium's filled 4f states too high, which often closes a gap."]}}, "run_times": {"this_calculation": ["VASP, optB88-vdW single point, 3 runs (2 atoms, light settings): from 16 s (5×5×5 k-mesh, spin-polarised) to 47 s (1,024 k-points) on 16 vCPUs, summing to 1.8 min.", "The learned potential PET-OMat, finite-difference Hessian to precondition DFT's relaxation, 2 runs (2 atoms): 8 to 10 s each on 4 vCPUs (AMD EPYC).", "VASP, optB88-vdW relaxation, 2 runs (2 atoms): 57 s (14×14×14 k-mesh, 3 steps) and 92 s (1,024 k-points, 5 steps) on 16 vCPUs (AMD EPYC).", "VASP, optB88-vdW single point with band energies (2 atoms, 1,024 k-points, bands at 108 k-points): 23 s on 16 vCPUs (AMD EPYC).", "Together these used 76 vCPU-minutes."]}}